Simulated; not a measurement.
{"formula": "YCuGa2", "space_group": "Cmmm", "property": "Bader charges", "method": {"name": "r²SCAN, with Bader's analysis of the density", "program": "our DFT code", "known_error": "In our tests on over 100 crystals, our DFT code's and VASP's mean charges of an element differed by 0.01 e in the median, and by about 0.3 e at most, in perchlorates, where our DFT code's match a calculation with all the electrons."}, "notes": ["Sites are numbered by element in the order of the structure's list, and are given only where an element's atoms differ by 0.05 e or more.", "A Bader charge is not an oxidation state: in a salt it's usually smaller, and in an alloy it also counts how the atoms share the space.", "Our own script averages the atoms' charges, and gives any maximum of the density on a bond between two like atoms of a non-metal or metalloid to those atoms.", "Electrons between the atoms, as in an electride, count as an atom's unless the density has a maximum there."], "values": {"mean_charges_e": {"Y": 1.7, "Cu": -0.66, "Ga": -0.52}, "charges_of_unlike_sites_e": {"Ga1": -0.23, "Ga2": -0.27, "Ga3": -0.8}, "mean_basin_volumes_Å3": {"Y": 16.3, "Cu": 16.5, "Ga": 20.2}}, "structure": {"cell": {"a": 4.098, "b": 17.627, "c": 4.051}, "sites": [["Y", "4i", 0, 0.3551, 0], ["Cu", "4j", 0, 0.0789, 0.5], ["Ga", "2a", 0, 0, 0], ["Ga", "2c", 0.5, 0, 0.5], ["Ga", "4j", 0, 0.2131, 0.5]], "relaxed_in": "r²SCAN", "starting_structure": "a calculated one from the Open Quantum Materials Database"}, "ground_state": {"method": "r²SCAN", "program": "our DFT code", "energy_above_hull_meV_per_atom": 10, "magnetic_order": "none"}, "notes_on_the_results": {"notes": ["The remaining notes are on the crystal's structure and ground state.", "The crystal lies 10 meV per atom above another structure of this formula, one built by analogy with a form of CeCuGa₂, in space group Cmcm."]}, "run_times": {"this_property": ["Our DFT code, r²SCAN single point with Bader charges (8 atoms, 576 k-points): 36 s on 4 vCPUs (AMD EPYC)."]}}